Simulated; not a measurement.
{"formula": "CaLaCu2Ge4", "space_group": "Amm2", "property": "relaxed structure and formation energy", "method": {"name": "r²SCAN", "program": "dft", "known_error": "On alloys and other crystals with few anions or none in our tests, it missed measured formation enthalpies by 0.05 eV per atom and volumes by 1.5% on average. Its competing phases and elements may have used any of our builds. Put on one zero, their energies agreed within 0.13 meV per atom in nine of ten, but about one magnetic run in fifty ended in another state."}, "notes": ["A learned potential took the relaxation's first steps, and DFT finished it. No distortion of lower symmetry was looked for, except any that an order of spins or orbitals brings, so the crystal may be unstable against one.", "The hull is built from a list of measured and predicted phases of these elements, in the same method. Most of those were relaxed by a learned potential and then loosely by DFT, which in a few left the potential's cell as it was.", "In our tests the cohesive energies of 22 transition metals missed by 0.4 eV per atom on average, and a compound carries its elements' errors in proportion.", "The states at the Fermi level are averaged over about 0.1 eV.", "A label such as Cu1 counts that element's sites, in the structure's order.", "The formation energy is relative to fcc Ca, double hcp La, fcc Cu and diamond Ge.", "Our list of phases has no other structure of this formula, so none was compared."], "values": {"formation_energy_eV_per_atom": -0.558, "energy_above_hull_meV_per_atom": 28, "cohesive_energy_eV_per_atom": 4.22, "band_gap_eV": 0.0, "states_at_fermi_level_per_eV_per_atom": 0.3, "unenhanced_sommerfeld_coefficient_mJ_per_K2_per_mol_of_atoms": 0.72, "density_g_per_cm3": 6.3, "volume_Å3_per_atom": 19.65, "magnetic_order": "none", "dimensions_of_bonding": 3, "is_polar": true, "nearest_neighbours_Å": {"Cu–Ge": 2.37, "Ca–Ge": 3.21, "La–Ge": 3.22}, "neighbours": {"Ca": "10 Ge (4 at 3.21, 2 at 3.24 and 4 at 3.33 Å) and 4 Cu at 3.25 Å", "La": "10 Ge at 3.22 to 3.36 Å and 4 Cu at 3.25 Å", "Cu1": "5 Ge (1 at 2.39, 2 at 2.47 and 2 at 2.52 Å) and 4 La at 3.25 Å", "Cu2": "5 Ge (1 at 2.37, 2 at 2.45 and 2 at 2.50 Å) and 4 Ca at 3.25 Å", "Ge1 and Ge4": "4 Cu at 2.45 to 2.52 Å, 4 Ge at 3.00 Å, 2 La at 3.27 to 3.36 Å and 2 Ca at 3.24 to 3.33 Å", "Ge2": "1 Cu at 2.39 Å, 2 Ge at 2.50 Å, 4 La at 3.22 Å and 2 Ca at 3.33 Å", "Ge3": "1 Cu at 2.37 Å, 2 Ge at 2.50 Å, 4 Ca at 3.21 Å and 2 La at 3.34 Å"}, "shortest_distances_of_other_pairs_Å": {"Cu–Cu": 3.96}, "lowest_mixture_of_other_formulas": [{"formula": "LaCu2Ge2", "space_group": "I4/mmm", "share_of_atoms": 0.625, "formation_energy_eV_per_atom": -0.601, "structure_is_from": "the Materials Project"}, {"formula": "CaGe2", "space_group": "R-3m", "share_of_atoms": 0.375, "formation_energy_eV_per_atom": -0.56, "structure_is_from": "the Materials Project"}], "energy_above_that_mixture_meV_per_atom": 28}, "structure": {"cell": {"a": 4.154, "b": 4.336, "c": 17.457}, "sites": [["Ca", "2a", 0, 0, 0], ["La", "2b", 0.5, 0, 0.2105], ["Cu", "2a", 0, 0, 0.7814], ["Cu", "2b", 0.5, 0, 0.4291], ["Ge", "2a", 0, 0, 0.3551], ["Ge", "2a", 0, 0, 0.6446], ["Ge", "2b", 0.5, 0, 0.5647], ["Ge", "2b", 0.5, 0, 0.8575]], "relaxed_in": "r²SCAN", "before_relaxation": {"source": "a calculated one from the Open Quantum Materials Database", "space_group": "Amm2", "cell": {"a": 4.221, "b": 4.351, "c": 17.378}, "sites": [["Ca", "2a", 0, 0, 0], ["La", "2b", 0.5, 0, 0.2115], ["Cu", "2a", 0, 0, 0.7819], ["Cu", "2b", 0.5, 0, 0.4295], ["Ge", "2a", 0, 0, 0.3555], ["Ge", "2a", 0, 0, 0.6444], ["Ge", "2b", 0.5, 0, 0.5662], ["Ge", "2b", 0.5, 0, 0.8575]]}}, "notes_on_the_results": {"notes": ["No lower state came from starting with parallel spins."]}, "run_times": {"relaxation_and_ground_state": ["The learned potential PET-MAD, first guess at the structure, which DFT may not use (8 atoms): 11 s on 4 vCPUs (Intel Xeon).", "r²SCAN single point, 5 runs (8 atoms): from 14 s (192 k-points, spin-polarised, light settings) to 36 s (540 k-points) on 4 vCPUs (AMD EPYC), summing to 1.8 min.", "r²SCAN relaxation, 2 runs (8 atoms): 15 s (280 k-points, 6 steps) and 22 s (540 k-points, 5 steps) on 16 vCPUs (AMD EPYC).", "r²SCAN single point with band energies (8 atoms, 270 k-points, bands at 242 k-points): 14 s on 16 vCPUs (AMD EPYC).", "Together these used 22 vCPU-minutes."]}}